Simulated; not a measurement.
{"what": "The passage of one Ca atom through graphene with a six-atom hole (one ring) whose 6 rim atoms are replaced by O.", "series": ["Metals through graphene with a six-atom hole (one ring) whose 6 rim atoms are replaced by O (the metal changes)", "Ca through openings in graphene (the opening changes)"], "method": "Plane-wave PAW DFT in our DFT code, with a smooth cutoff about 540 eV, Gaussian smearing of 0.05 eV, a dipole correction and a search for lower electronic states at each minimum and top. Structures, and every value that names no other method, are from r²SCAN+rVV10 on a shifted 2×2 k-mesh, at its own lattice constant. The values of HSE06+rVV10, rev-vdW-DF2, RPBE are single points at those structures, and not their own minima or saddles. HSE06's rVV10 has our DFT code's own fitted damping. RPBE has no dispersion. Each value under energies includes the change that r²SCAN+rVV10 gave on a shifted 4×4 k-mesh. The periodic cell is neutral, with one guest, and the sheet free-standing, with no substrate, metal film or field. Energies are static, with no zero-point or thermal terms, and with collinear spin and no spin–orbit coupling.", "search": "The learned potential PET-MAD-S 1.6 proposed the structures: it dropped the atom on up to ten spots of each face (or of one, where they're alike) and put it at 16 random places in the sheet, all within 3.4 Å of the defect's middle. The minima and tops given here were then relaxed in r²SCAN+rVV10, with every atom free and the cell fixed, the tops by a climbing elastic band. The atom was also dropped into the widest channel in r²SCAN+rVV10 itself. The path is the lowest over all those hops, which may be joined through copies by symmetry. Hops that looked far lower than the highest weren't climbed. No path was tried on which the atom stays behind in place of one of the sheet's, so a lower route may exist.", "lab_check": "The barriers are unchecked, as we found no measured one for a metal's passage through a known opening. Against related measurements, mostly on supported sheets or bulk crystals, r²SCAN+rVV10 missed two of our marks. Taking a top under the free atom's energy plus 0.3 eV as passable, it gave 4 of 5 reported outcomes (3 of them inferred with DFT's help), but not the only one that was blocked, Au at bilayer silica. For K on graphene it gave a binding 46% (0.46 eV) stronger, and a height just over 7% lower, than those on graphite, against marks of 25% and 7%. It met our marks on 6 bond lengths in graphene's holes (1.2% off on average; 4 are EXAFS fits of N-doped carbon powders) and on adatoms' sites and magnetism (5 of 6 right, but not Co's site).", "known_errors": "The search can miss a lower path or minimum. A second one, with other random starts and twice the effort, moved 5 of 58 random cases' barriers by over 0.1 eV: one down by 0.4 eV (53%), and four up by 8 to 14%. Another learned potential led DFT to a barrier over 0.1 eV lower in 2 of 27 (by 4 to 5%), and to such a deeper minimum in 1 of 28 (by 7% of its binding). Cells about twice as large moved 10 barriers by 0.05 eV on average (1.5% of their mean, but 45% of the smallest), and their binding energies by up to 7%, though the cases that depend most on the k-mesh weren't among them. In 4 cases VASP, on the same structures, differed by up to 0.02 eV in the barrier (at most 8%) and up to 0.13 eV in the binding energy (29% of that one).", "definitions": "A minimum counts if the guest has pulled none of the sheet's atoms from its place and lies within 4.2 Å of the defect's axis, or else only where no other was found. A landing is the lowest such one that an atom dropped from that side relaxed into, which can lie within the sheet, or at which the proposed paths stopped at over 0.5 Å from the middle on that side, if the way from there has the same top. A barrier is the path's top over that landing, so it leaves out the energy to get away again afterwards. The binding energy is the free atom's and the empty sheet's, less that of the deepest minimum that counts, which needn't lie on the path. A height is over the sheet's middle plane, as that lies about the atom. The solid metal is fcc Ca.", "empty_sheet": {"cell": "C60O6", "unstrained_lattice_constant_A": 2.455, "faces_are_alike": true, "widest_straight_channel_radius_to_the_nuclei_A": 2.83, "buckling_A": 0.0, "cell_moment_muB": {"r²SCAN+rVV10": 0.0, "HSE06+rVV10": 0.0, "rev-vdW-DF2": 0.0, "RPBE": 0.0}, "work_function_of_the_upper_face_eV": 4.06, "about": "This is the lowest form that was found from starts near the plain cut. One whose atoms have hopped to other sites could be lower.", "largest_move_as_the_opening_relaxed_A": 0.04}, "free_atom_moment_muB": {"r²SCAN+rVV10": 0.0, "HSE06+rVV10": 0.0, "rev-vdW-DF2": 0.0, "RPBE": 0.0}, "outcome": "From above the atom relaxes as far as it does from below, so no barrier was found on the way in. What holds it back is the depth of its minimum. In r²SCAN+rVV10 the opening holds the atom 1.0 eV more tightly than the perfect sheet does, so getting away costs more than passing.", "energies": {"barrier_from_above_eV": {"r²SCAN+rVV10": 0.0}, "binding_energy_eV": {"r²SCAN+rVV10": 2.17, "HSE06+rVV10": 1.65, "rev-vdW-DF2": 1.88, "RPBE": 1.27}, "deepest_minimum_over_the_solid_metal_eV": {"r²SCAN+rVV10": 0.07}, "deepest_minimum_over_an_adatom_on_the_perfect_sheet_eV": {"r²SCAN+rVV10": -0.98, "HSE06+rVV10": -0.75, "rev-vdW-DF2": -0.97, "RPBE": -0.91}}, "agreement": {"binding_energy": "The 4 functionals span 0.90 eV (41% of r²SCAN+rVV10's value), and agree on the sign."}, "landing_from_above": {"height_A": -0.0, "nearest_neighbours_A": {"O": [2.79, 2.79, 2.79, 2.79, 2.79, 2.79]}, "guest_hirshfeld_moment_muB": 0.71, "guest_bader_charge_e": 1.14, "largest_move_of_a_sheet_atom_A": 0.03, "cell_moment_muB": {"r²SCAN+rVV10": 1.53, "HSE06+rVV10": 1.95, "rev-vdW-DF2": 0.89, "RPBE": 0.89}, "about_the_moments": "On the finer k-mesh r²SCAN+rVV10 gives the cell 0.89 μB, so these moments, and the splitting of any levels, come partly from the coarser one.", "work_function_of_the_upper_face_eV": 3.23}, "structures": {"about": "Cartesian positions in Å, from r²SCAN+rVV10, of the guest and of 24 of the sheet's atoms about its way.", "cell": [[14.728, 0.0, 0.0], [-7.364, 12.755, 0.0], [0.0, 0.0, 14.0]], "empty": ["C -1.21 3.51 0.00", "O 0.00 2.83 0.00", "C 2.43 -2.80 0.00", "C 3.66 -3.53 0.00", "O 2.45 -1.41 0.00", "O 2.45 1.41 0.00", "C 3.64 0.70 0.00", "C 1.21 3.51 0.00", "C 2.43 2.80 0.00", "C 3.64 -0.70 0.00", "C -3.66 -3.53 0.00", "C -4.89 -1.40 0.00", "C -4.89 1.40 0.00", "C -3.64 0.70 0.00", "C -1.23 -4.93 0.00", "C -2.43 -2.80 0.00", "C -1.21 -3.51 0.00", "C -3.64 -0.70 0.00", "O -2.45 -1.41 0.00", "O -2.45 1.41 0.00", "C -2.43 2.80 0.00", "C 1.23 -4.93 0.00", "O 0.00 -2.83 0.00", "C 1.21 -3.51 0.00"], "landing_from_above": ["Ca 0.00 0.00 0.00", "C -1.22 3.51 0.00", "O 0.00 2.79 0.00", "C 2.43 -2.81 0.00", "C 3.66 -3.53 0.00", "O 2.42 -1.40 0.00", "O 2.42 1.40 0.00", "C 3.65 0.70 0.00", "C 1.22 3.51 0.00", "C 2.43 2.81 0.00", "C 3.65 -0.70 0.00", "C -3.66 -3.53 0.00", "C -4.89 -1.41 0.00", "C -4.88 1.41 0.00", "C -3.65 0.70 0.00", "C -1.22 -4.93 0.00", "C -2.43 -2.81 0.00", "C -1.22 -3.51 0.00", "C -3.65 -0.70 0.00", "O -2.42 -1.40 0.00", "O -2.42 1.40 0.00", "C -2.43 2.81 0.00", "C 1.22 -4.93 0.00", "O 0.00 -2.79 0.00", "C 1.22 -3.51 0.00"]}, "run_times": ["relaxation with r²SCAN+rVV10 in our DFT code (2 atoms): 4 s on 8 vCPUs (AMD EPYC).", "starting structures, relaxed by the learned potential PET-MAD-S 1.6 (66 atoms): 47 s on 4 vCPUs (AMD EPYC).", "r²SCAN+rVV10 relaxations in our DFT code, with searches for lower electronic states, 8 runs (66 to 67 atoms): 54 to 809 s each on 16 vCPUs (AMD EPYC, Intel Xeon).", "a search for resting places and paths, by the learned potential PET-MAD-S 1.6 (67 atoms): 128 s on 8 vCPUs (AMD EPYC).", "single points in our DFT code, with searches for lower electronic states, by r²SCAN+rVV10, rev-vdW-DF2, RPBE, 3 runs (1 to 67 atoms): 111 to 1,256 s each on 16 vCPUs (AMD EPYC, Intel Xeon).", "HSE06+rVV10 single point in our DFT code, started from r²SCAN+rVV10's, with searches for lower electronic states, 2 runs (1 to 67 atoms): 17 to 46 s each on one H100.", "HSE06+rVV10 single point in our DFT code, started from r²SCAN+rVV10's, with searches for lower electronic states (66 atoms): 24 s on one H200.", "r²SCAN+rVV10 relaxation of the solid metal in our DFT code (1 atoms): 45 s on 8 vCPUs (AMD EPYC 9755)."]}